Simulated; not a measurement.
{"formula": "KCdScCl6", "space_group": "P-31c", "property": "band gap", "method": {"name": "HSE06, without phonons or spin–orbit coupling, but for the values that name the coupling", "program": "dft"}, "values": {"band_gap_eV": 5.28, "gap_type": "direct", "valence_top_at": "Γ", "conduction_bottom_at": "Γ", "least_direct_gap_eV": 5.28, "band_gap_with_spin_orbit_eV": 5.25}, "structure": {"cell": {"a": 6.664, "c": 13.168}, "sites": [["K", "2b", 0, 0, 0], ["Cd", "2c", "1/3", "2/3", 0.25], ["Sc", "2d", "2/3", "1/3", 0.25], ["Cl", "12i", 0.0149, 0.3783, 0.6395]], "relaxed_in": "r²SCAN+rVV10", "starting_structure": "a calculated one from the Alexandria database"}, "ground_state": {"method": "r²SCAN+rVV10", "program": "dft", "energy_above_hull_meV_per_atom": 10, "band_gap_eV": 4.21, "magnetic_order": "none"}, "notes_on_the_results": {"notes": ["The gap with spin–orbit coupling is HSE06's, less the 0.03 eV that the coupling takes from the gap in r²SCAN on this structure."], "on_the_method": {"known_error": "In our tests on ten ionic halides to which it gave 4 to 6 eV, HSE06 was 1.1 to 2.6 eV narrower than the measured band gap."}}, "run_times": {"this_property": ["HSE06 single point with band energies (18 atoms, 12 k-points, bands at 3 k-points): 26 s on 16 vCPUs (AMD EPYC).", "r²SCAN single point, 2 runs (18 atoms): 11 s (32 k-points) and 22 s (108 k-points) on 4 vCPUs (AMD EPYC).", "r²SCAN single point with band energies (18 atoms, 32 k-points, bands at 30 k-points): 9 s on 16 vCPUs (AMD EPYC).", "r²SCAN single point with band energies (18 atoms, 32 k-points, bands at 14 k-points): 22 s on 4 vCPUs (AMD EPYC).", "r²SCAN+SOC single point with band energies (18 atoms, 32 k-points, with a search for the band edges over many further k-points): 14 s on 16 vCPUs (AMD EPYC).", "Together these used 17 vCPU-minutes.", "Of these, the runs added for a study of the band edges with spin–orbit coupling (methods run: r²SCAN, r²SCAN+SOC) used 9.8 vCPU-minutes.", "A calculation may also rest on runs that weren't added for it."]}}